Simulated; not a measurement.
{"formula": "Cd8Te7Se", "space_group": "F-43m", "property": "surface energy and band edges", "of": {"face": "(3 3 1)", "terminations": ["Cd, with 3 Cd at 0.11 Å beneath it as cut", "4 Te, with 4 Cd at 0.35 Å beneath it as cut"]}, "method": {"name": "r²SCAN+rVV10 on a slab", "program": "dft"}, "notes": ["The cut breaks 5.5 Cd–Te (2.81 to 2.83 Å) and 1.1 Cd–Se (2.69 Å) bonds per nm², for the two new faces together.", "The slab's two sides differ, so its energy and stress are their means, and any pair of numbers is in the order of the terminations.", "The slab is bare and stoichiometric. A learned potential (PET-OMat) chose its cut.", "The values leave out spin–orbit coupling.", "The remaining notes are on the crystal's structure and ground state.", "Without spin–orbit coupling, a narrow gap in r²SCAN+rVV10 of a compound of Sb, Te, Hg or Tl can be too wide as well as too narrow.", "With spin–orbit coupling a gap in r²SCAN+rVV10 is usually too narrow, so it needn't be nearer the real one than the gap without."], "caution": "Some of these results are doubtful; see the notes after them.", "values": {"mean_surface_energy_J_per_m2": null, "ionisation_energy_eV": null, "electron_affinity_eV": null}, "structure": {"cell": {"a": 12.931}, "sites": [["Cd", "16e", 0.1254, 0.1254, 0.1254], ["Cd", "16e", 0.6201, 0.6201, 0.6201], ["Te", "4a", 0, 0, 0], ["Te", "24g", 0.5011, 0.25, 0.25], ["Se", "4b", 0.5, 0.5, 0.5]], "relaxed_in": "r²SCAN+rVV10", "starting_structure": "an ordered model of a disordered alloy, made by putting other elements into a structure from the Materials Project or the Crystallography Open Database and relaxing it with the learned potential PET-OMat", "slab": {"atoms": 96, "thickness_A": 17.8, "surface_cell": {"a": 9.14, "b": 20.45, "gamma": 77.1}}}, "ground_state": {"method": "r²SCAN+rVV10", "program": "dft", "energy_above_hull_meV_per_atom": 7, "magnetic_order": "none"}, "notes_on_the_results": {"notes": ["As cut, the slab seems to have an electric field inside, from a polar cut or from charge that passes between its sides, and it wasn't relaxed. Another termination of this face needn't have one. Such a field tilts a slab's levels, and makes its energy depend on its thickness. So its figures are unreliable, and none is given as a value.", "The remaining notes are on the crystal's structure and ground state.", "The ground state's band edges weren't searched for again with spin–orbit coupling, so its gap with that may be too wide."], "on_the_method": {"known_error": "None applies, since it gives no value."}}, "run_times": {"this_property": ["The learned potential PET-OMat, first guess at the structure, which DFT may not use (16 atoms): 8 s on 4 vCPUs (Intel Xeon).", "The learned potential PET-OMat, screening and relaxations of candidate slabs, 4 runs (at most 128 atoms): from 54 s (1 face) to 2.8 min (7 faces) on 16 vCPUs, summing to 7.4 min.", "r²SCAN+rVV10 single point, 26 runs: from 23 s (32 atoms, 4 k-points, cell with vacuum) to 11 min (96 atoms, 20 k-points, cell with vacuum) on 16 vCPUs (AMD EPYC), summing to 98 min.", "r²SCAN+rVV10 single point, 5 runs: from 71 s (16 atoms, 72 k-points) to 5.3 min (48 atoms, 12 k-points, cell with vacuum) on 4 vCPUs, summing to 12 min.", "r²SCAN+rVV10 single point, 2 runs (cell with vacuum): 6 s (64 atoms, 6 k-points) and 6 s (48 atoms, 12 k-points) on one H100 GPU.", "r²SCAN+rVV10 relaxation in a fixed cell, 2 runs (cell with vacuum): 6 s (48 atoms, 6 k-points, 4 steps) and 8 s (64 atoms, 4 k-points, 6 steps) on one H100 GPU.", "r²SCAN+rVV10 relaxation in a fixed cell, 8 runs (cell with vacuum): from 57 s (32 atoms, 9 k-points, 6 steps) to 5.4 min (96 atoms, 4 k-points, 8 steps) on 16 vCPUs, summing to 27 min.", "r²SCAN+rVV10 single point with band energies, 5 runs (cell with vacuum): from 2.3 min (48 atoms, 16 k-points, bands at 12 k-points) to 11 min (80 atoms, 12 k-points, bands at 12 k-points) on 16 vCPUs (AMD EPYC), summing to 37 min.", "r²SCAN+rVV10 single point with band energies, 2 runs (16 atoms, bands at 1 k-point): 12 s (3×3×3 k-mesh) and 19 s (4×4×4 k-mesh) on 4 vCPUs (AMD EPYC).", "HSE06 single point (16 atoms, 3×3×3 k-mesh): 41 s on 16 vCPUs (AMD EPYC).", "HSE06 single point, 3 runs (4 k-points, cell with vacuum): from 23 min (48 atoms) to 4.7 h (64 atoms) on 32 vCPUs, summing to 6.0 h.", "HSE06 single point (32 atoms, 4 k-points, cell with vacuum): 37 min on 16 vCPUs (AMD EPYC).", "HSE06 single point, out of memory (64 atoms, 4 k-points, cell with vacuum): 21 s on 16 vCPUs (AMD EPYC).", "Together these used 250 vCPU-hours and 27 s of an H100.", "These runs were for 8 cuts of its faces together."]}}